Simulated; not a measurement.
{"formula": "La2Fe2Ge2N", "space_group": "C2/m", "property": "magnetic ordering temperature, exchange couplings and magnons", "method": {"name": "r²SCAN linear response, with a classical Monte Carlo", "program": "The DFT code and UppASD 6.0.2"}, "notes": ["The spins are turned slightly, with all the electrons free to relax, and the energy is mapped on E = −Σ J e·e over pairs of unit vectors, so a positive J favours parallel spins.", "The Curie–Weiss temperature is much rougher than an ordering temperature, and can have the wrong sign where couplings compete.", "A coupling's neighbours are the number of such pairs that an atom of its first site has, on average.", "The remaining notes are on the crystal's structure and ground state.", "r²SCAN can give a metal moments that are too large, or that the real one lacks, and can choose the wrong order."], "caution": "Some of these results are doubtful; see the notes after them.", "values": {"neel_temperature_K": 203, "mean_field_temperature_K": 862, "curie_weiss_temperature_K": -1080, "model_keeps_the_order": true, "magnon_bandwidth_meV": 268, "fastest_magnon_speed_km_per_s": 89, "mean_spins_with_what_they_induce_μB": {"Fe": 2.72}, "chief_couplings": [{"pair": "Fe–Fe", "distance_Å": 2.99, "neighbours": 1, "spins": "opposed", "J_meV": -74.1}, {"pair": "Fe–Fe", "distance_Å": 2.99, "neighbours": 1, "spins": "parallel", "J_meV": 33.1}, {"pair": "Fe–Fe", "distance_Å": 3.71, "neighbours": 1, "spins": "opposed", "J_meV": -155.7}, {"pair": "Fe–Fe", "distance_Å": 4.03, "neighbours": 2, "spins": "opposed", "J_meV": -28.8}, {"pair": "Fe–Fe", "distance_Å": 5.48, "neighbours": 1, "spins": "parallel", "J_meV": 5.2}, {"pair": "Fe–Fe", "distance_Å": 5.48, "neighbours": 1, "spins": "parallel", "J_meV": -2.4}, {"pair": "Fe–Fe", "distance_Å": 6.43, "neighbours": 1, "spins": "opposed", "J_meV": -14.8}, {"pair": "Fe–Fe", "distance_Å": 6.43, "neighbours": 1, "spins": "parallel", "J_meV": -10.0}, {"pair": "Fe–Fe", "distance_Å": 8.27, "neighbours": 2, "spins": "parallel", "J_meV": -2.5}, {"pair": "Fe–Fe", "distance_Å": 8.27, "neighbours": 6, "spins": "opposed", "J_meV": -0.5}]}, "structure": {"cell": {"a": 11.292, "b": 4.03, "c": 7.212, "beta": 125.92}, "sites": [["La", "4i", 0.4468, 0, 0.7105], ["Fe", "4i", 0.1871, 0, 0.0728], ["Ge", "4i", 0.1759, 0, 0.7189], ["N", "2a", 0, 0, 0]], "relaxed_in": "r²SCAN", "starting_structure": "a calculated one, made by putting other elements into a structure from the Materials Project or the Crystallography Open Database and relaxing it with the learned potential PET-OMat"}, "ground_state": {"method": "r²SCAN", "program": "dft", "energy_above_hull_meV_per_atom": 4, "magnetic_order": "antiferromagnetic"}, "notes_on_the_results": {"notes": ["In this calculation it is a metal.", "All of one atom's couplings add up to: Fe +325 meV. In such a sum each counts as positive where it favours this order. The model fades them out between 12 and 24 Å, and each sum is of the faded ones, though the chief couplings are given whole. Pairs that the crystal's symmetry relates have different couplings in this order, which no Heisenberg model on a rigid lattice would give. One cause may be that the order strains the cell, so that the pairs' lengths differ from those listed by up to 0.02 Å. The couplings are therefore averaged for all but the magnons, and then add up to: Fe +223 meV. In the model, parallel spins lie 251 meV per spin above this order, with the structure held.", "In the model this order is stable against every small turn, so no spiral, canting or other order lies lower.", "The magnons are from linear spin-wave theory without anisotropy. The long waves' speed in the slowest direction couldn't be settled. The higher magnons would be broadened by the electrons' spin flips.", "The response is on a k-mesh of 378 points, with a smearing of 0.1 eV.", "A metal's distant couplings converge slowly. In our test on 142 metals of up to 16 atoms, by the force theorem, a k-mesh 1.5 times as fine, with the couplings faded out by 36 Å, changed the mean-field temperature by a median 1%. It changed those stiffnesses and magnon speeds that we would give as values by a median 3%, and one in ten by over 14%, and it reversed the order's stability against small turns in 9 of the metals.", "The remaining notes are on the crystal's structure and ground state.", "In its magnetic order, a distortion shifts atoms by up to 0.03 Å, which is averaged out in the structure that is given."]}, "run_times": {"this_property": ["r²SCAN single point (14 atoms, 60 k-points, spin-polarised, light settings): 7 s on 16 vCPUs (AMD EPYC).", "r²SCAN single point with exchange couplings (14 atoms, 378 k-points, spin-polarised): 18 min on 16 vCPUs (Intel Xeon).", "UppASD, classical Heisenberg Monte Carlo temperature scan with the model's ground state and spin waves (4 spins and 1,720 couplings per cell, supercells of some thousands of spins): 7.4 min on 2 vCPUs (AMD EPYC).", "Together these used 5.0 vCPU-hours."]}}